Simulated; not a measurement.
{"formula": "BaAlH4I", "space_group": "C2/m", "property": "relaxed structure and formation energy", "method": {"name": "r²SCAN", "program": "dft", "known_error": "On compounds other than oxides and halides in our tests, it missed measured formation enthalpies by 0.06 eV per atom and volumes by 1.6% on average. Its competing phases and elements may have used any of our builds. Put on one zero, their energies agreed within 0.13 meV per atom in nine of ten, but about one magnetic run in fifty ended in another state."}, "notes": ["A learned potential took the relaxation's first steps, and DFT finished it. No distortion of lower symmetry was looked for, except any that an order of spins or orbitals brings, so the crystal may be unstable against one.", "The values with spin–orbit coupling rest on a further run, with no atom moved. All the others leave it out.", "The hull is built from a list of measured and predicted phases of these elements, in the same method. Most of those were relaxed by a learned potential and then loosely by DFT, which in a few left the potential's cell as it was.", "The formation energy leaves out zero-point energy, which matters with so much hydrogen.", "A label such as H1 counts that element's sites, in the structure's order.", "The formation energy is relative to bcc Ba, fcc Al, H₂ molecules and solid I₂.", "Our list of phases has no other structure of this formula, so none was compared.", "The gap in r²SCAN is typically 20 to 30% too narrow, by our tests."], "structure": {"cell": {"a": 12.991, "b": 6.585, "c": 6.629, "beta": 90.96}, "sites": [["Ba", "4i", 0.23, 0, 0.2768], ["Al", "4i", 0.0849, 0, 0.7239], ["H", "4i", 0.0371, 0, 0.3184], ["H", "4i", 0.1124, 0, 0.9606], ["H", "8j", 0.14, 0.1931, 0.6119], ["I", "4i", 0.3661, 0, 0.8143]], "relaxed_in": "r²SCAN", "before_relaxation": {"source": "a calculated one from the Alexandria database", "space_group": "C2/m", "cell": {"a": 12.885, "b": 6.589, "c": 6.597, "beta": 91.04}, "sites": [["Ba", "4i", 0.2328, 0, 0.2757], ["Al", "4i", 0.0845, 0, 0.7208], ["H", "4i", 0.0393, 0, 0.3224], ["H", "4i", 0.1117, 0, 0.9605], ["H", "8j", 0.1399, 0.1947, 0.6081], ["I", "4i", 0.3674, 0, 0.8108]]}}, "values": {"formation_energy_eV_per_atom": -0.66, "energy_above_hull_meV_per_atom": 28, "cohesive_energy_eV_per_atom": 2.98, "band_gap_eV": 3.5, "gap_is_direct": false, "least_direct_gap_eV": 3.66, "density_g_per_cm3": 3.46, "volume_Å3_per_atom": 20.25, "magnetic_order": "none", "formation_energy_with_spin_orbit_eV_per_atom": -0.656, "band_gap_with_spin_orbit_eV": 3.41, "least_direct_gap_with_spin_orbit_eV": 3.54, "dimensions_of_bonding": 3, "is_polar": false, "nearest_neighbours_Å": {"Al–H": 1.6, "Ba–H": 2.53, "H–I": 3.45}, "neighbours": {"Ba": "6 H at 2.53 to 2.83 Å, 1 Al at 3.54 Å and 3 I (1 at 3.56 and 2 at 3.57 Å) [1 more I at 3.95 Å]", "Al": "4 H (2 at 1.60 and 2 at 1.64 Å) [AlH₄ tetrahedron, angles 101 to 112°]", "H1": "1 Al at 1.60 Å and 1 Ba at 2.53 Å", "H2": "1 Al at 1.60 Å and 1 Ba at 2.57 Å", "H3": "1 Al at 1.64 Å and 2 Ba at 2.73 and 2.83 Å", "I": "5 H (3 at 3.45 and 2 at 3.47 Å) and 3 Ba (1 at 3.56 and 2 at 3.57 Å)"}, "shortest_distances_of_other_pairs_Å": {"Al–Al": 3.67}, "lowest_mixture_of_other_formulas": [{"formula": "BaAlH5", "space_group": "Pna2_1", "share_of_atoms": 0.5, "formation_energy_eV_per_atom": -0.441, "structure_is_from": "the Materials Project"}, {"formula": "AlH3", "space_group": "R-3c", "share_of_atoms": 0.286, "formation_energy_eV_per_atom": -0.068, "structure_is_from": "the Materials Project"}, {"formula": "BaI2", "space_group": "Pnma", "share_of_atoms": 0.214, "formation_energy_eV_per_atom": -2.09, "structure_is_from": "the Materials Project"}], "energy_above_that_mixture_meV_per_atom": 28}, "notes_on_the_results": {"notes": ["Through its 6 H and 3 I, Ba shares edges with 4 Ba and 1 Al, and corners with 2 Ba and 4 Al. Through its 4 H, Al shares an edge with 1 Ba, and corners with 4 Ba.", "No moments survive from a start with parallel spins.", "The band gap is indirect, from the zone-boundary point k = (0, 0, 0.5) to Γ. The least direct gap lies at a point near k = (0.35, 0, 0.03). Here k is in the reciprocal axes of the conventional cell."]}, "run_times": {"relaxation_and_ground_state": ["The learned potential PET-MAD, first guess at the structure, which DFT may not use (14 atoms): 13 s on 4 vCPUs (AMD EPYC).", "r²SCAN single point, 3 runs (14 atoms): from 9 s (3×3×3 k-mesh) to 25 s (144 k-points) on 4 vCPUs (Intel Xeon), summing to 56 s.", "r²SCAN relaxation (14 atoms, 36 k-points, 4 steps): 9 s on 16 vCPUs (Intel Xeon).", "r²SCAN single point with band energies (14 atoms, 36 k-points, bands at 86 k-points): 6 s on 16 vCPUs (Intel Xeon).", "r²SCAN single point with band energies, 2 runs (14 atoms, 36 k-points): 14 s (bands at 10 k-points) and 25 s (bands at 30 k-points) on 4 vCPUs (Intel Xeon).", "r²SCAN+SOC single point with band energies (14 atoms, 3×3×3 k-mesh, bands at 12 k-points): 10 s on 16 vCPUs (Intel Xeon).", "Together these used 14 vCPU-minutes."]}}